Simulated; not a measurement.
{"formula": "SrErF5", "space_group": "C2/c", "property": "refractive index and optical absorption", "method": {"name": "r²SCAN by independent particles, moved to HSE06's gap, without excitons, local fields, phonons or spin–orbit coupling", "program": "our DFT code", "known_error": "We have no test with 4f electrons held in the core, and in our tests on 54 other crystals with direct gaps over 1.2 eV, it missed the refractive index measured below the gap by 3% on average."}, "notes": ["The 4f electrons of Er are held in the core, so every transition from or to them is missing, and the real crystal can absorb light below these onsets.", "The onsets rest on HSE06's gap, which is too narrow in such halides, and leave out excitons, which lower a real edge and so take back part of that error. In our tests on five, that gap lay from 1.5 eV under the measured edge of absorption to 0.3 above it.", "The remaining notes are on the crystal's structure and ground state.", "Er is calculated as trivalent, with its 4f electrons held in the core, so their moment and levels are left out. Its PAW file is pslibrary's, regenerated with an added f projector that was set by agreement with VASP.", "The gap in r²SCAN is usually too narrow, but the 4f levels that are left out, above all Pr's and Tb's, can really lie inside a wide gap, and make the real one narrower still."], "structure": {"cell": {"a": 4.261, "b": 15.535, "c": 5.627, "beta": 93.2}, "sites": [["Sr", "4e", 0, 0.1756, 0.25], ["Er", "4e", 0, 0.4243, 0.25], ["F", "4e", 0, 0.8773, 0.25], ["F", "8f", 0.0087, 0.3117, 0.0027], ["F", "8f", 0.2339, 0.4627, 0.6009]], "relaxed_in": "r²SCAN", "starting_structure": "a calculated one from the Alexandria database"}, "values": {"refractive_index_at_long_wavelengths": 1.52, "electronic_permittivity": 2.31, "refractive_index_at_589_nm": 1.53, "refractive_index_at_589_nm_by_polarisation": {"at 40° from a": 1.51, "at 43° from c": 1.53, "along b": 1.53}, "birefringence_at_long_wavelengths": 0.02, "birefringence_at_589_nm": 0.02, "abbe_number": 110, "onset_of_direct_absorption_at_1_per_μm_eV": 9.72, "onset_above_band_gap_eV": 0.17, "onset_of_direct_absorption_at_10_per_μm_eV": 10.61, "direct_absorption_at_589_nm_per_μm": 0, "efficiency_of_an_ideal_solar_cell_0.5_μm_thick_by_direct_absorption_percent": 0.0}, "ground_state": {"method": "r²SCAN", "program": "our DFT code", "energy_above_hull_meV_per_atom": 12, "magnetic_order_without_4f_moments": "none"}, "notes_on_the_results": {"notes": ["Every transition is moved up by 1.41 eV, which makes the least direct gap 9.55 eV, as in HSE06. That is also its band gap.", "The transition across r²SCAN's least direct gap, at Γ, is allowed: its Kane energy 2|p|²/m is 1.05 eV, as a mean over polarisations.", "Some polarisation reaches 1 per μm at 9.57 eV, and at 9.88 eV all of them do, a spread of 0.31 eV. The first polarisation lies nearly perpendicular to the bc plane and the last at 22° from c, 73° apart.", "Up to 17 eV, the mean ε₂, smoothed by 0.1 eV, has a peak of 4.4 at 13.1 eV."]}, "run_times": {"this_property": ["Our DFT code, HSE06 single point with band energies (14 atoms, 36 k-points, bands at 5 k-points): 69 s on 16 vCPUs (Intel Xeon).", "Our DFT code, r²SCAN single point with independent-particle optics (14 atoms, 108 k-points, 126 bands, k·p interpolation between the k-points): 98 s on 4 vCPUs (Intel Xeon).", "Our DFT code, r²SCAN single point with independent-particle optics (14 atoms, 108 k-points, 1 k-point for the optics, 54 empty bands): 43 s on 4 vCPUs (Intel Xeon).", "Together these used 28 vCPU-minutes."]}}